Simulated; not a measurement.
{"formula": "Sr5NpN5", "space_group": "C2", "property": "magnetic ordering temperature, exchange couplings and magnons", "method": {"name": "r²SCAN linear response, with a classical Monte Carlo", "program": "The DFT code and UppASD 6.0.2", "known_error": "Our tests had too few crystals with such spins to give its error."}, "notes": ["These values belong to the calculated collinear order, which may well not be the real one, and another order would have others.", "The spins are turned slightly, with all the electrons free to relax, and the energy is mapped on E = −Σ J e·e over pairs of unit vectors, so a positive J favours parallel spins.", "The response is on a k-mesh of 48 points, with 232 empty bands and a smearing of 0.05 eV.", "The Curie–Weiss temperature is much rougher than an ordering temperature, and can have the wrong sign where couplings compete.", "With the same couplings, quantum spins S would have mean-field and Curie–Weiss temperatures (S + 1)/S times as large as these classical ones.", "The remaining notes are on the crystal's structure and ground state.", "A partly filled 5f shell has several states in r²SCAN, and a calculation can end in one that is up to 0.1 eV per atom above the lowest, with another gap and another ranking of the magnetic orders.", "The ground state's moments on neptunium are the spins alone, without the orbital moments that spin–orbit coupling brings. The real moments on neptunium, and their order, may be quite different, or they may vanish.", "r²SCAN puts the filled 5f levels of neptunium too high and the empty ones too low, so the real gap may be much wider than r²SCAN's.", "r²SCAN can choose the wrong magnetic order, or give one to a crystal that really has none."], "caution": "Some of these results are doubtful; see the notes after them.", "structure": {"cell": {"a": 11.64, "b": 5.275, "c": 7.319, "beta": 108.68}, "sites": [["Sr", "2a", 0, 0, 0], ["Sr", "4c", 0.1695, 0.5015, 0.3458], ["Sr", "4c", 0.1756, 0.5037, 0.8125], ["Np", "2b", 0, 0.9873, 0.5], ["N", "2b", 0, 0.5672, 0.5], ["N", "4c", 0.1411, 0.0052, 0.782], ["N", "4c", 0.137, 0.0025, 0.358]], "relaxed_in": "r²SCAN", "starting_structure": "a calculated one from the Alexandria database"}, "values": {"neel_temperature_K": null}, "ground_state": {"method": "r²SCAN", "program": "dft", "energy_above_hull_meV_per_atom": 40, "magnetic_order": "antiferromagnetic"}, "notes_on_the_results": {"notes": ["Because of the f moments of Np, none of the figures below is given as a value.", "In this calculation it is an insulator. Its spins are Np 1.13 μB, with what they induce around them. Spin–orbit coupling is left out, and the functional describes the f moments of Np badly, so what follows may be far from the truth.", "The chief couplings in meV, each with the first atom's number of such neighbours and how their spins lie: Np–Np −4.67 (2 at 5.28 Å, opposed), +0.45 (2 at 6.39 Å, opposed), −0.03 (2 at 6.39 Å, parallel), +0.45 (2 at 7.32 Å, opposed), −0.53 (4 at 9.02 Å, parallel), −0.41 (2 at 9.82 Å, parallel), +0.09 (2 at 9.82 Å, opposed), +0.91 (2 at 10.55 Å, parallel). They are chosen by strength, number and nearness, and the strongest left out is Np–Np +0.77 (2 at 11.64 Å, opposed).", "All of one atom's couplings add up to: Np +6.04 meV. In such a sum each counts as positive where it favours this order. The model fades them out between 7 and 14 Å, and each sum is of the faded ones, though the chief couplings are given whole. Pairs that the crystal's symmetry relates have different couplings in this order, which no Heisenberg model on a rigid lattice would give. The couplings are therefore averaged, and then add up to: Np +7.54 meV. In the model, parallel spins lie 8.0 meV per spin above this order, with the structure held.", "Cooled in UppASD, the model ends in a spiral or canted state, 3.3 meV per spin below this order. That gain is 46.5% of the cooled state's energy. In that state the Np–Np pairs at 7.32 Å that are opposed in this order have a mean cosine of +1.00, and the Np–Np pairs at 9.02 Å that are parallel in this order have a mean cosine of −1.00. That is for the averaged couplings. With those that were calculated, a small turn lowers this order's energy markedly, so a canted state or another order may lie lower.", "In a classical Monte Carlo (UppASD) the cooled state orders at 34 K, against 54 K in mean field. That state isn't the collinear order that was calculated. Couplings from small turns may not hold so far from the calculated order, so they suggest only that turning some spins would lower it. The order's stiffness depends on distant couplings, which fade out of the model between 7 and 14 Å, so the Monte Carlo's figure is rough. The Curie–Weiss temperature is −33 K for these classical spins.", "In our tests this response put near neighbours' couplings up to about 4 meV too far in favour of the order that it started from. With couplings as weak as these, that can decide whether the order is stable, and raise its temperature and its magnons' energies and speeds."]}, "run_times": {"this_property": ["r²SCAN single point (22 atoms, 45 k-points, spin-polarised, light settings): 82 s on 16 vCPUs (Intel Xeon).", "r²SCAN single point with exchange couplings (22 atoms, 48 k-points, spin-polarised): 18 min on 32 vCPUs (Intel Xeon).", "UppASD, classical Heisenberg Monte Carlo temperature scan with the model's ground state (2 spins and 50 couplings per cell, supercells of some thousands of spins): 38 s on 16 vCPUs (AMD EPYC).", "Together these used 10 vCPU-hours."]}}